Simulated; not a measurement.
{"formula": "C16H20S2Si2", "space_group": "P2_1/c", "property": "band gap under pressure", "method": {"name": "r²SCAN+rVV10, from cells of slightly less and more volume with the shape and atoms relaxed, at 0 K", "program": "dft", "known_error": "In our tests of r²SCAN on nine mostly stiff crystals without moments, the gap's dE/d ln V was on average 1.0 eV from the measured one and its dE/dP 7 meV per GPa, though a soft crystal's error per GPa can be many times that."}, "notes": ["Its molecules, chains or layers are only weakly bound to one another, so the modulus, and any slope per GPa, is rough.", "The remaining notes are on the crystal's structure and ground state.", "In a crystal of molecules, the gap in r²SCAN+rVV10 was typically 35 to 45% narrower than by G₀W₀ in our tests."], "caution": "Some of these results are doubtful; see the notes after them.", "values": {"gap_slope_with_pressure_meV_per_GPa": -94.2, "gap_slope_with_log_volume_eV": 0.89, "least_direct_gap_slope_with_log_volume_eV": 0.56, "hydrostatic_bulk_modulus_GPa": 9.5}, "structure": {"cell": {"a": 15.311, "b": 5.495, "c": 10.601, "beta": 108.67}, "sites": [["Si", "4e", 0.1726, 0.0587, 0.1925], ["C", "4e", 0.093, 0.2213, 0.0454], ["C", "4e", 0.1079, 0.6555, 0.767], ["C", "4e", 0.2401, 0.2164, 0.8173], ["C", "4e", 0.2555, 0.6144, 0.6359], ["C", "4e", 0.316, 0.711, 0.6017], ["C", "4e", 0.3857, 0.6791, 0.0632], ["C", "4e", 0.4219, 0.7435, 0.4662], ["C", "4e", 0.4913, 0.5985, 0.9556], ["H", "4e", 0.0348, 0.2007, 0.57], ["H", "4e", 0.0498, 0.56, 0.7833], ["H", "4e", 0.0652, 0.1001, 0.9604], ["H", "4e", 0.081, 0.6899, 0.2014], ["H", "4e", 0.1294, 0.13, 0.5151], ["H", "4e", 0.1521, 0.7246, 0.8629], ["H", "4e", 0.1978, 0.1282, 0.8696], ["H", "4e", 0.2664, 0.0742, 0.767], ["H", "4e", 0.2981, 0.1966, 0.3918], ["H", "4e", 0.3983, 0.581, 0.4081], ["S", "4e", 0.438, 0.0891, 0.642]], "relaxed_in": "r²SCAN+rVV10", "starting_structure": "a measured one from the Crystallography Open Database"}, "ground_state": {"method": "r²SCAN+rVV10", "program": "dft", "energy_above_hull_meV_per_atom": 228, "band_gap_eV": 2.42, "magnetic_order": "none"}, "notes_on_the_results": {"notes": ["With 2% less and more volume (steps of 0.02 in ln V), and the shape and atoms relaxed, the pressure changes by +0.21 and −0.17 GPa, which is a bulk modulus of 9.5 GPa. Each 1% of volume changes a by 0.00%, b by 0.52% and c by 0.47%, and the angles too.", "The r²SCAN+rVV10 gap changes by −18 meV when squeezed and by +18 meV when stretched, so dE/d ln V is 0.89 eV and dE/dP is −94.2 meV per GPa.", "The least direct gap changes by −11 meV when squeezed and by +12 meV when stretched, so its dE/d ln V is 0.56 eV and its dE/dP is −59.2 meV per GPa.", "A slope of under 1 eV in the volume is within the method's error, so even its sign is unsure.", "The remaining notes are on the crystal's structure and ground state.", "Its volume ends 7% smaller than in the measured structure from which it began. The calculation leaves out thermal and zero-point expansion."]}, "run_times": {"this_property": ["r²SCAN+rVV10 relaxation in a fixed cell, 7 runs (80 atoms, 48 k-points): from 30 s to 89 s (both of those: 7 steps) on 16 vCPUs, summing to 6.9 min.", "r²SCAN+rVV10 single point with band energies, 3 runs (80 atoms, bands at 37 k-points): from 12 s to 26 s (both of those: 18 k-points) on 16 vCPUs, summing to 61 s.", "Together these used 2.1 vCPU-hours."]}}